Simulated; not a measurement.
{"material": "amorphous Cu₉₀Hf₁₀", "nominal_atomic_percent": {"Cu": 90.0, "Hf": 10.0}, "how_its_cells_were_made": "The learned potential PET-MAD-S 1.6 cooled 6 melts of about 100 atoms (starting temperature 1500 to 1900 K) at 13 to 36 K/ps, with its pressure corrected to DFT's, to 45% of their starting temperature, and then to 300 K in a few ps. VASP, in r²SCAN at one k-point, without spin, then relaxed each glass's atoms and volume at 0 K. So fast a quench leaves more disorder than a real glass has, and the composition may really crystallise or unmix.", "cell": "Number 1 of 4. One cell's values scatter about the glass's.", "atoms_in_the_cell": {"Cu": 90, "Hf": 10}, "structure": {"method": "A learned potential's quench, relaxed in r²SCAN by VASP.", "cubic_cell_side_angstrom": 10.822, "positions_angstrom": {"Cu": [[5.86, 3.65, 3.1], [8.5, 0.67, 10.76], [7.44, 1.68, 4.6], [3.51, 6.36, 6.6], [2.96, 2.05, 7.18], [4.77, 5.85, 2.42], [8.49, 5.17, 7.98], [10.67, 9.94, 0.9], [8.81, 3.3, 6.26], [8.13, 7.23, 0.26], [1.54, 8.09, 0.63], [2.4, 0.58, 9.5], [5.06, 6.83, 0.09], [6.62, 3.87, 5.53], [7.61, 0.06, 8.44], [8.56, 0.99, 2.44], [5.77, 4.28, 10.68], [3.28, 3.79, 2.67], [10.35, 8.27, 4.94], [4.39, 5.37, 8.86], [1.09, 2.43, 8.71], [10.64, 4.05, 10.1], [2.74, 6.88, 9.87], [3.63, 9.18, 10.26], [6.43, 0.43, 1.12], [1.49, 6.48, 7.88], [4.33, 0.54, 0.04], [6.12, 8.22, 4.6], [4.01, 2.78, 9.41], [2.12, 4.97, 4.37], [2.34, 6.16, 2.4], [0.08, 1.08, 10.46], [2.17, 10.5, 1.1], [4.78, 2.58, 1.14], [1.8, 10.79, 7.23], [0.19, 2.12, 6.57], [1.26, 6.77, 5.52], [8.25, 4.58, 10.39], [2.08, 4.27, 6.67], [9.29, 9.33, 9.73], [2.75, 8.65, 7.99], [2.1, 9.01, 5.41], [1.39, 8.25, 3.15], [3.52, 4.87, 0.44], [0.38, 1.26, 2.22], [4.53, 3.85, 7.03], [10.0, 1.76, 4.32], [6.5, 3.85, 8.41], [3.45, 0.26, 5.47], [8.35, 9.99, 4.89], [9.11, 9.44, 7.13], [10.07, 6.67, 6.91], [10.75, 4.42, 7.72], [10.43, 0.25, 8.25], [3.65, 7.97, 1.6], [4.78, 2.23, 5.23], [10.7, 6.1, 3.53], [8.15, 7.64, 8.4], [9.63, 5.35, 1.37], [4.37, 8.75, 6.18], [8.64, 5.53, 5.35], [7.06, 5.46, 1.63], [6.3, 1.69, 9.75], [4.43, 4.77, 4.82], [0.48, 8.68, 7.32], [5.57, 1.25, 3.16], [6.53, 5.85, 4.07], [2.1, 4.54, 9.23], [1.61, 10.63, 3.65], [0.01, 10.6, 5.57], [9.73, 2.77, 1.02], [3.67, 7.18, 4.28], [10.77, 4.22, 5.17], [3.27, 1.3, 2.58], [8.12, 7.75, 5.84], [6.88, 10.02, 3.1], [4.88, 7.79, 8.57], [8.83, 0.95, 6.48], [1.0, 9.42, 9.56], [0.56, 3.85, 2.66], [6.1, 7.99, 1.95], [1.14, 5.47, 0.62], [5.91, 10.69, 5.41], [6.68, 6.15, 9.39], [6.55, 9.07, 7.2], [10.06, 9.91, 3.19], [8.36, 9.43, 1.32], [10.3, 7.67, 1.51], [7.29, 2.78, 1.1], [6.57, 1.87, 7.06]], "Hf": [[8.58, 3.87, 3.34], [8.89, 2.47, 8.84], [4.2, 9.68, 3.36], [1.92, 2.32, 4.56], [1.99, 2.61, 0.54], [6.14, 6.25, 6.75], [4.66, 0.07, 8.08], [6.45, 9.19, 10.19], [8.41, 7.45, 3.19], [10.4, 6.75, 9.67]]}}, "density": {"method": "The volume that VASP's r²SCAN gave after the learned potential's quench.", "known_error": "Against 31 measured amorphous metals it was 3% high on average, and its root-mean-square error in a change was 9%.", "g_per_cm3": 9.83}, "resistivity": {"method": "Calculated by the Kubo–Greenwood formula, in r²SCAN without spin, by our plane-wave PAW DFT code, at 500 eV on a shifted 3×3×3 mesh. The formula's delta function is broadened to a half-width of 0.1 eV at 1/e of its height. The conductivity is averaged over the axes. The structure is VASP's relaxed one, with no thermal motion, so the temperature enters only by the Fermi function. Spin–orbit coupling, localisation beyond the cell, and a real sample's impurities, voids and surfaces are left out.", "known_error": "It narrowly missed our bar on 93 measured amorphous metals with under 40% of Mn, Fe and Co. It was about 10% low on average, and the root-mean-square error of the logarithm was 26% (32% among films), against 53% for one constant. By a split made afterwards, the 71 that are based on transition metals give 21% against 28%, with 83% of clearly different pairs in the right order, where our bar is 85%. All ten that measure over 300 µΩ cm came out at 0.4 to 0.7 of that. Only one of the 93 held nitrogen, and none was a boride or phosphide of an early transition metal.", "cautions": ["Some of these results are doubtful; see the notes after them."], "at_300_k_microohm_cm": 82.2, "at_other_broadenings_microohm_cm": {"0.05 eV": 85.4, "0.2 eV": 85.9, "0.4 eV": 99.2}, "notes_on_the_results": {"cautions": ["Among the 16 checked alloys that were calculated at under 100 µΩ cm, one constant did nearly as well as this method (27% against 24%), and so good a conductor can need a larger cell."]}}, "density_of_states": {"method": "Our sums over the same levels, in r²SCAN without spin, by our plane-wave PAW DFT code, each broadened by exp(−x²/s²) with s = 0.15 eV, and counting both spins.", "known_error": "It wasn't checked against measurements. A measured Sommerfeld coefficient is larger than the bare one, by the electrons' coupling to vibrations and spins.", "at_the_fermi_level_per_ev_and_atom": 0.41}, "run_times": ["r²SCAN ground state and Kubo–Greenwood sums in our DFT code (100 atoms): 309 s on 16 vCPUs (AMD EPYC)."]}